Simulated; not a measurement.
{"material": "amorphous SiO₂/largely crystalline HfO₂ with an oxide layer of Pb", "family": "dipole layers between amorphous silica and largely crystalline hafnia", "design": {"dopant": "Pb", "codopant": null, "share": 50}, "added_cations_1e14_per_cm2": {"Pb": 7.26}, "method": "Learned potentials made this structure. NEP89 quenched the two films, and PET-MAD relaxed them, and then, with every mass set to 25 u, melted the middle of the stack at 5000 K, held it at 3200 K for 4.5 ps, cooled it to 1400 K in 9 ps and then to 100 K, and relaxed it. r²SCAN at 500 eV (PAW, Γ point, dipole correction) then relaxed it for up to 12 steps, towards 0.12 eV/Å. Atoms tagged 0 stayed where the potentials put them, and those tagged 2 moved as one body. The undoped stacks' and crystalline oxides' values were calculated beforehand in the DFT code, with the same PAW files. A threshold shift is the vacuum step of a blank, which is the same stack with a layer of HfO₂, less this stack's.", "check_against_measurements": "This method missed its check: for six elements, differences between mean shifts were 0.32 V off, where 0.25 was allowed and predicting no change gives 0.44. That supports a large change's direction, and not its size. The other quantities are unchecked. No measured shift was compared for Pb.", "limits": "There is no silicon channel, gate metal or fixed charge, and the layer was put at the interface by hand. The potentials have no explicit long-range electrostatics. PET-MAD's energies favour large dipoles more than r²SCAN's do, so it probably exaggerates differences between layers. The slab's free faces can set its gap. The melt's height is fixed by an assumed volume for each oxide, which the added thickness mostly repeats.", "note": "This is one small glass. Its step scatters from glass to glass by 0.6 to 1.2 V, depending on the layer, so only the mean of many is a prediction. A state's shares are as the DFT code divides it among the atoms, and another division would give other shares.", "zero_of_the_shifts": "The blank only adds HfO₂ to HfO₂, which should shift nothing, yet its vacuum step lies 0.26 ± 0.05 V from that of the stack with no layer, for an unknown cause. So the zero of these shifts is unsure by about that much, and those from the blank were mostly more negative than the measured ones.", "threshold_shift_of_all_cells_V": {"mean": -0.876, "standard_error": 0.071, "cells": 128, "mean_from_the_stack_with_no_layer": -0.611}, "r2SCAN": {"vacuum_step_hafnia_less_silica_eV": 0.303, "slab_gap_eV": 2.592, "highest_filled_state_shares": {"O": 0.76, "Si": 0.0, "Hf": 0.05, "Pb": 0.19}, "lowest_empty_state_shares": {"O": 0.32, "Si": 0.01, "Hf": 0.01, "Pb": 0.65}, "threshold_shift_V": -2.125, "largest_force_left_eV_per_angstrom": 0.231, "dopants": {"Pb": {"effective_coordination_number": 3.65, "oxygen_bond_angstrom": 2.351, "share_of_its_oxygens_on_Si": 0.54, "share_of_its_oxygens_on_Hf": 0.54}}, "Si_O_Si_bridges": 44, "oxygens_on_one_Si": 9, "O_O_bonds": 0}, "structure_from_the_learned_potentials": {"cell_angstrom": [10.5, 10.5, 30.0], "elements": "O O Si O O O O O O Si Si Si Si O O Si O Si O O O Si Si O O Si O O Si O O O O Si O Si Si O O Si O O O O O O O O Si O O O Si O O O O Si Si Si Si O Si Si O O O O O Si O O Hf O O Hf O Hf Hf O O O Hf Hf O O Hf O Hf O Hf O O O Hf O Hf O O O O O Hf O O O O O O O O O O O O O O O O Hf O O Hf Hf O O O Hf O O Hf Hf O O O Hf O O Hf Hf O Hf Hf Hf O Pb O O Pb O Pb Pb O O Pb O Pb Pb O Pb", "tags": "1100100101001000111011101110101010011110011010010110010101100001001110102121212121212111222222121111122122221112111121111112112222112222122121221111111111111111", "positions_angstrom": [[9.901, 2.064, 12.693], [4.457, 8.478, 10.082], [0.344, 5.976, 6.38], [9.718, 9.804, 5.568], [3.771, 3.647, 11.232], [4.152, 6.838, 8.067], [7.251, 0.693, 5.452], [9.222, 4.189, 11.262], [0.529, 8.757, 7.687], [6.859, 9.179, 12.96], [0.458, 9.596, 9.059], [3.5, 6.407, 6.64], [7.061, 5.014, 13.508], [6.832, 5.11, 6.93], [0.654, 3.058, 8.111], [5.507, 4.121, 6.798], [6.989, 10.358, 9.922], [9.541, 8.294, 11.353], [7.804, 5.483, 9.347], [6.113, 8.684, 8.072], [2.739, 1.315, 11.72], [3.619, 2.117, 10.636], [8.383, 5.505, 10.872], [4.323, 5.068, 6.183], [0.518, 8.178, 12.083], [1.611, 9.381, 11.74], [5.502, 4.732, 13.863], [5.189, 3.599, 8.306], [1.234, 2.027, 9.179], [5.562, 2.706, 5.926], [7.164, 5.625, 11.944], [8.28, 10.356, 7.656], [6.514, 0.204, 12.474], [6.818, 10.139, 8.339], [4.544, 0.043, 5.536], [1.015, 1.727, 12.178], [1.594, 3.962, 14.376], [5.636, 8.241, 12.412], [9.671, 9.185, 9.993], [5.759, 1.071, 6.09], [3.595, 9.379, 7.687], [3.688, 6.56, 11.751], [2.86, 2.039, 9.196], [9.48, 6.137, 7.309], [1.681, 2.715, 13.355], [8.721, 3.647, 7.66], [3.735, 7.748, 5.678], [1.704, 9.333, 10.1], [0.486, 8.895, 6.053], [0.749, 2.408, 10.673], [9.375, 6.748, 10.92], [1.92, 6.02, 6.857], [4.563, 8.34, 8.491], [7.636, 2.147, 11.154], [1.916, 9.595, 5.608], [5.118, 1.508, 10.629], [0.292, 7.362, 5.483], [4.225, 8.064, 11.642], [6.569, 0.942, 11.033], [8.717, 0.44, 6.184], [3.476, 9.358, 6.058], [0.119, 4.393, 5.901], [10.071, 3.192, 6.895], [8.681, 2.91, 12.151], [9.642, 1.796, 6.183], [0.574, 0.648, 8.683], [3.082, 9.034, 12.313], [0.804, 0.108, 12.398], [3.065, 3.922, 15.156], [8.234, 5.179, 7.797], [8.302, 8.738, 12.281], [5.866, 0.78, 7.686], [6.636, 5.904, 23.021], [10.165, 5.894, 17.274], [4.887, 7.018, 22.73], [6.586, 6.944, 19.058], [6.634, 4.531, 24.493], [4.949, 4.219, 20.363], [1.388, 3.241, 24.121], [6.619, 0.388, 20.913], [3.138, 4.532, 24.492], [8.436, 0.361, 18.934], [8.387, 8.491, 24.117], [10.098, 1.613, 19.273], [1.39, 9.746, 22.534], [1.113, 0.353, 18.85], [8.342, 4.281, 20.427], [8.41, 2.863, 18.76], [3.136, 5.904, 23.018], [3.136, 9.781, 24.493], [10.137, 0.658, 23.017], [10.137, 4.534, 24.494], [3.137, 2.091, 24.547], [6.637, 7.341, 24.546], [1.423, 9.524, 20.36], [1.388, 4.495, 22.537], [10.171, 6.949, 19.221], [9.989, 5.669, 20.819], [6.611, 7.505, 17.013], [8.058, 5.476, 18.768], [7.799, 5.912, 14.606], [8.385, 4.496, 22.538], [8.387, 3.24, 24.12], [10.18, 8.414, 20.696], [10.137, 2.092, 24.545], [3.136, 7.34, 24.543], [4.887, 1.769, 22.73], [10.137, 7.344, 24.545], [5.273, 2.911, 18.759], [2.822, 6.052, 17.069], [8.486, 8.016, 18.889], [8.385, 9.745, 22.533], [6.582, 8.382, 20.507], [10.108, 0.417, 20.922], [3.144, 8.329, 20.644], [5.398, 0.163, 18.647], [8.386, 7.02, 22.729], [3.123, 3.127, 20.309], [6.672, 5.643, 20.873], [6.739, 1.656, 19.317], [3.171, 5.604, 20.896], [4.911, 5.672, 18.97], [1.296, 4.776, 17.221], [6.636, 0.655, 23.02], [0.987, 3.141, 18.446], [3.206, 0.353, 20.729], [10.136, 9.784, 24.486], [1.388, 8.491, 24.117], [4.886, 9.742, 22.536], [1.388, 1.772, 22.73], [8.404, 9.448, 20.41], [1.422, 4.119, 20.5], [4.888, 4.493, 22.535], [6.638, 2.091, 24.546], [6.637, 9.782, 24.492], [4.887, 8.488, 24.119], [1.376, 8.041, 18.84], [8.386, 1.772, 22.729], [3.136, 0.655, 23.021], [3.133, 6.843, 19.2], [1.386, 7.021, 22.728], [4.841, 9.545, 20.371], [10.136, 5.906, 23.021], [4.888, 3.24, 24.119], [7.793, 3.534, 13.382], [3.221, 1.638, 18.577], [6.932, 9.103, 14.547], [0.482, 3.915, 15.531], [1.742, 5.559, 11.396], [4.681, 8.175, 18.703], [5.156, 5.052, 9.935], [5.192, 9.204, 16.771], [1.408, 5.565, 19.14], [1.671, 5.38, 13.579], [8.396, 7.849, 15.689], [6.716, 3.081, 20.792], [8.422, 4.442, 16.774], [4.398, 2.761, 13.563], [10.149, 3.086, 20.692], [3.801, 6.132, 14.931]]}, "structure_after_r2SCAN": {"cell_angstrom": [10.5, 10.5, 30.0], "elements": "O O Si O O O O O O Si Si Si Si O O Si O Si O O O Si Si O O Si O O Si O O O O Si O Si Si O O Si O O O O O O O O Si O O O Si O O O O Si Si Si Si O Si Si O O O O O Si O O Hf O O Hf O Hf Hf O O O Hf Hf O O Hf O Hf O Hf O O O Hf O Hf O O O O O Hf O O O O O O O O O O O O O O O O Hf O O Hf Hf O O O Hf O O Hf Hf O O O Hf O O Hf Hf O Hf Hf Hf O Pb O O Pb O Pb Pb O O Pb O Pb Pb O Pb", "tags": "1100100101001000111011101110101010011110011010010110010101100001001110102121212121212111222222121111122122221112111121111112112222112222122121221111111111111111", "positions_angstrom": [[10.152, 2.203, 12.69], [4.431, 8.477, 10.076], [0.344, 5.976, 6.38], [9.718, 9.804, 5.568], [3.567, 3.847, 10.866], [4.152, 6.838, 8.067], [7.251, 0.693, 5.452], [9.265, 4.16, 11.135], [0.529, 8.757, 7.687], [6.804, 9.234, 12.901], [0.458, 9.596, 9.059], [3.5, 6.407, 6.64], [7.026, 4.832, 13.408], [6.832, 5.11, 6.93], [0.654, 3.058, 8.111], [5.507, 4.121, 6.798], [6.896, 10.38, 9.918], [9.483, 8.319, 11.331], [7.828, 5.512, 9.321], [6.113, 8.684, 8.072], [2.994, 1.471, 11.737], [3.716, 2.261, 10.515], [8.38, 5.464, 10.849], [4.323, 5.068, 6.183], [0.425, 8.258, 12.102], [1.602, 9.329, 11.714], [5.49, 4.404, 13.752], [5.189, 3.599, 8.306], [1.31, 2.007, 9.134], [5.562, 2.706, 5.926], [7.092, 5.426, 11.838], [8.28, 10.356, 7.656], [6.35, 0.244, 12.431], [6.818, 10.139, 8.339], [4.544, 0.043, 5.536], [1.228, 1.777, 12.157], [1.445, 4.008, 14.184], [5.623, 8.226, 12.384], [9.651, 9.172, 9.947], [5.759, 1.071, 6.09], [3.595, 9.379, 7.687], [3.685, 6.506, 11.724], [2.932, 1.883, 9.114], [9.48, 6.137, 7.309], [1.883, 2.58, 13.483], [8.721, 3.647, 7.66], [3.735, 7.748, 5.678], [1.7, 9.275, 10.076], [0.486, 8.895, 6.053], [0.94, 2.447, 10.647], [9.284, 6.761, 10.99], [1.92, 6.02, 6.857], [4.563, 8.34, 8.491], [7.914, 1.948, 11.16], [1.916, 9.595, 5.608], [5.306, 1.895, 10.64], [0.292, 7.362, 5.483], [4.203, 8.012, 11.631], [6.61, 1.015, 11.026], [8.717, 0.44, 6.184], [3.476, 9.358, 6.058], [0.119, 4.393, 5.901], [10.071, 3.192, 6.895], [8.853, 2.888, 12.101], [9.642, 1.796, 6.183], [0.574, 0.648, 8.683], [3.06, 8.977, 12.303], [0.98, 0.177, 12.3], [2.876, 4.278, 15.041], [8.234, 5.179, 7.797], [8.234, 8.857, 12.179], [5.866, 0.78, 7.686], [7.025, 5.923, 22.742], [10.58, 5.993, 16.953], [5.276, 7.037, 22.451], [6.977, 6.977, 18.843], [7.024, 4.55, 24.214], [5.329, 4.234, 20.088], [1.778, 3.26, 23.842], [7.007, 0.423, 20.623], [3.527, 4.551, 24.213], [8.826, 0.422, 18.642], [8.776, 8.51, 23.838], [10.488, 1.643, 18.977], [1.779, 9.765, 22.256], [1.504, 0.39, 18.576], [8.745, 4.307, 20.17], [8.792, 2.934, 18.454], [3.525, 5.923, 22.74], [3.525, 9.8, 24.214], [10.526, 0.677, 22.738], [10.526, 4.553, 24.215], [3.526, 2.11, 24.269], [7.026, 7.36, 24.267], [1.784, 9.538, 20.087], [1.777, 4.514, 22.259], [10.515, 6.968, 18.933], [10.421, 5.677, 20.548], [6.846, 7.506, 16.784], [8.558, 5.584, 18.563], [7.617, 5.896, 14.428], [8.774, 4.515, 22.26], [8.776, 3.259, 23.842], [10.538, 8.425, 20.408], [10.526, 2.111, 24.266], [3.525, 7.359, 24.265], [5.276, 1.788, 22.452], [10.526, 7.362, 24.266], [5.652, 2.942, 18.468], [3.257, 6.166, 16.878], [8.85, 8.101, 18.572], [8.774, 9.764, 22.254], [6.98, 8.412, 20.262], [10.491, 0.436, 20.627], [3.507, 8.367, 20.416], [5.793, 0.182, 18.372], [8.775, 7.039, 22.451], [3.488, 3.162, 20.017], [7.058, 5.66, 20.592], [7.126, 1.696, 19.029], [3.531, 5.619, 20.622], [5.304, 5.697, 18.717], [1.681, 4.819, 16.917], [7.026, 0.674, 22.742], [1.354, 3.186, 18.128], [3.605, 0.394, 20.421], [10.525, 9.803, 24.208], [1.777, 8.51, 23.838], [5.276, 9.761, 22.257], [1.777, 1.791, 22.452], [8.788, 9.498, 20.122], [1.784, 4.165, 20.221], [5.277, 4.512, 22.257], [7.027, 2.11, 24.268], [7.026, 9.801, 24.213], [5.276, 8.507, 23.841], [1.755, 8.069, 18.59], [8.776, 1.79, 22.451], [3.526, 0.674, 22.743], [3.502, 6.878, 18.981], [1.776, 7.04, 22.45], [5.224, 9.574, 20.127], [10.525, 5.925, 22.743], [5.277, 3.258, 23.84], [7.924, 3.455, 13.317], [3.586, 1.661, 18.322], [6.981, 9.161, 14.47], [0.433, 3.888, 15.418], [1.76, 5.452, 11.066], [5.058, 8.196, 18.51], [5.17, 5.134, 9.917], [5.427, 9.263, 16.583], [1.786, 5.584, 18.823], [1.174, 5.135, 13.098], [8.535, 7.784, 15.422], [7.109, 3.103, 20.504], [8.815, 4.436, 16.548], [4.227, 2.467, 13.87], [10.534, 3.095, 20.408], [4.333, 6.212, 14.952]]}, "run_times": ["melt and quench of 2 cells with the learned potential PET-MAD, 64 runs (160 atoms): 1,930 to 5,071 s each on 4 vCPUs (AMD EPYC, Intel Xeon).", "r²SCAN relaxation, 128 runs (160 atoms): 90 to 915 s each on 16 vCPUs (AMD EPYC, Intel Xeon).", "HSE06 single point, 4 runs (160 atoms): 415 to 471 s each on 16 vCPUs (AMD EPYC)."]}